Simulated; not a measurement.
{"formula": "SrFe4Cm3O12", "space_group": "Pm", "property": "band gap", "method": {"name": "HSE06, without phonons or spin–orbit coupling", "program": "dft", "known_error": "In our tests HSE06 left no gap in two magnets that are measured to have one of about 1 eV or more."}, "notes": ["The calculation keeps the crystal's symmetry, so it could miss a gap that needs orbitals or charges to order, or atoms to pair.", "The remaining notes are on the crystal's structure and ground state.", "Nearly all the compounds of Cm from which the hull is built are copies of like elements' compounds, so a missing competing phase is likelier than usual.", "r²SCAN+U can choose the wrong magnetic order, or give one to a crystal that really has none."], "caution": "The crystal's structure or ground state is in some doubt; see the notes after the results.", "structure": {"cell": {"a": 5.48, "b": 7.682, "c": 5.59, "beta": 90.12}, "sites": [["Sr", "1a", 0.0012, 0, 0.0031], ["Fe", "2c", 0.0065, 0.2494, 0.5437], ["Fe", "2c", 0.5124, 0.249, 0.0375], ["Cm", "1a", 0.5222, 0, 0.487], ["Cm", "1b", 0.0225, 0.5, 0.0949], ["Cm", "1b", 0.4969, 0.5, 0.5896], ["O", "1a", 0.0975, 0, 0.5509], ["O", "1a", 0.4439, 0, 0.065], ["O", "1b", 0.5993, 0.5, 0.0133], ["O", "1b", 0.9219, 0.5, 0.5232], ["O", "2c", 0.2185, 0.3017, 0.8294], ["O", "2c", 0.2931, 0.2995, 0.3273], ["O", "2c", 0.7068, 0.2094, 0.7391], ["O", "2c", 0.7901, 0.2154, 0.2579]], "relaxed_in": "r²SCAN+U (U = 2.5 eV on Fe)", "starting_structure": "a guess, made by putting other elements into another crystal's structure, with its cell estimated from like compounds, by learned potentials and a fit to DFT's volumes"}, "values": {"band_gap_eV": 0.0, "sizes_of_the_largest_moments_within_atomic_spheres_μB": {"Cm": 6.45, "Fe": 3.87, "O": 0.11}}, "ground_state": {"method": "r²SCAN+U", "program": "dft", "energy_above_hull_meV_per_atom": 16, "band_gap_eV": 0.0, "band_gap_with_spin_orbit_eV": 0.0, "magnetic_order": "ferrimagnetic", "kind_of_order_is_decided_in_this_method": false}, "notes_on_the_results": {"notes": ["Neither spin has a gap at the Fermi level in HSE06.", "The remaining notes are on the crystal's structure and ground state.", "The magnetic order is undecided, since the lowest states are too close to rank with confidence.", "The ground state's Fermi level lies about 0.4 eV below a gap of about 1.6 eV, with 1 hole between them for every 20 atoms. A functional without exact exchange, or a high symmetry, can spread out a carrier that the real crystal traps.", "The crystal comes out as a metal with its U, which suits insulators: a U favours moments, and an order of charges or orbitals that would open a gap can be missed.", "Spin–orbit coupling takes the ground state's density of states at the Fermi level from 0.16 to 0.33 per eV per atom."]}, "run_times": {"this_property": ["HSE06 single point with band energies, 2 runs (20 atoms, 64 k-points, bands at 3 k-points, spin-polarised): 12 to 15 min each on 16 vCPUs (Intel Xeon).", "PBEsol+U single point, 3 runs (20 atoms, 12 k-points, spin-polarised): 32 to 37 s each on 4 vCPUs (Intel Xeon), summing to 1.7 min.", "PBEsol+U search for the lowest filling of the orbitals (20 atoms, 12 k-points, spin-polarised, light settings): 36 s on 4 vCPUs (Intel Xeon).", "Together these used 7.4 vCPU-hours."]}}